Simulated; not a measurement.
{"formula": "Au0.746Ag0.254", "space_group": "Fm-3m", "property": "random alloy", "of": {"alloy": "Au1-xAgx", "x": 0.254}, "method": {"name": "r²SCAN on a special quasirandom cell of 63 atoms, at 0 K and without the entropy of mixing", "program": "The DFT code, and icet 4.0 for the arrangement", "known_error": "In our tests on six alloys of two metals, the mixing energy missed the measured or fitted one by 17 meV per atom on average, and by 48 in Cu–Au."}, "notes": ["Neither end member was found to have moments, and the cell was calculated without spin.", "The distances are means over each shared site's 12 nearest atoms.", "The formation energy is relative to fcc Au and fcc Ag.", "Our list of phases has no other structure of this formula, so none was compared."], "structure": {"cell": {"a": 4.118}, "sites": [[{"Au": 0.746, "Ag": 0.254}, "4a", 0, 0, 0]], "relaxed_in": "r²SCAN", "starting_structure": "one between the relaxed Au and Ag, both begun in the structure of Au, which is a measured one from the Crystallography Open Database"}, "values": {"mixing_energy_meV_per_atom": -43.8, "interaction_parameter_eV_per_shared_site": -0.231, "formation_energy_eV_per_atom": -0.042, "density_g_per_cm3": 16.58, "volume_Å3_per_atom": 17.46, "volume_above_vegards_law_percent": -0.1, "mean_nearest_neighbour_distances_Å": {"Au–Au": 2.91, "Au–Ag": 2.91, "Ag–Ag": 2.91}}, "ground_state": {"method": "r²SCAN", "program": "dft", "energy_above_hull_meV_per_atom": 18}, "notes_on_the_results": {"notes": ["Among measured and predicted phases the hull is of AgAu3 (Pm-3m) and Ag2Au3 (P4/m), and lies 62 meV per atom below the end members in this structure, from which the mixing energy is taken.", "The mixing energy takes the end members on the cell's own k-points, and would be −46.4 meV per atom with them on their usual meshes. In our tests on small cells of metals, the k-points left errors of up to 4 meV per atom in the mixing energy.", "The structure is the supercell's average, in Au's symmetry, and the atoms lie up to 0.03 Å from its sites. A learned potential took the relaxation's first steps, and DFT finished it."]}, "run_times": {"this_property": ["r²SCAN single point, 9 runs (1 atom): from 1 s (14×14×14 k-mesh, light settings) to 35 s (6,300 k-points) on 4 vCPUs, summing to 72 s.", "r²SCAN single point (63 atoms, 100 k-points): 44 min on 16 vCPUs (AMD EPYC).", "r²SCAN relaxation, 6 runs (1 atom): from 2 s (2,000 k-points, 2 steps) to 10 s (23×23×23 k-mesh, 4 steps) on 4 vCPUs, summing to 36 s.", "r²SCAN relaxation (63 atoms, 48 k-points, 4 steps): 49 min on 16 vCPUs (AMD EPYC).", "r²SCAN single point with band energies, 2 runs (1 atom, 14×14×14 k-mesh): 2 s (bands at 332 k-points) and 2 s (bands at 376 k-points) on 4 vCPUs.", "r²SCAN single point with density of states (1 atom, 20×20×20 k-mesh): 2 s on 4 vCPUs (Intel Xeon).", "r²SCAN+SOC single point with density of states (1 atom, 20×20×20 k-mesh): 10 s on 4 vCPUs (Intel Xeon).", "The learned potential PET-MAD, first guess at the structure, which DFT may not use (1 atom): 10 s on 4 vCPUs (AMD EPYC).", "The learned potential PET-MAD, relaxations of the shaken end members, with the choice of their supercell (63 atoms): 39 s on 4 vCPUs (AMD EPYC).", "icet and the learned potential PET-MAD, search for a special quasirandom structure, and its relaxation to start DFT from (63 atoms): 25 s on 4 vCPUs (AMD EPYC).", "Together these used 25 vCPU-hours.", "Of these, the runs added for a random alloy's supercell used 25 vCPU-hours.", "Its runs, timed or not, include those on its pure end members."]}}